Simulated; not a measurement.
{"film": "amorphous In–Zn oxide (In:Zn = 2:1)", "defect": "two H in an oxygen vacancy", "method": "Plane-wave PAW DFT in VASP 6.6.1, with the potentials In_d, Ga_d_GW, Zn, O and H, at 450 eV, in a periodic amorphous cell of about 72 metal atoms, made self-consistent at the one k-point (¼, ¼, ¼). Each run begins with a rough one in PBEsol, which in a charged cell gives a BRMIX warning, as it starts from neutral atoms. Every run is a single point at a structure that r²SCAN relaxed in our DFT code, in a cell that a learned potential had quenched. A defect's structure is a minimum from a search about one site. It needn't be the lowest there, nor its charge the stable one. The cell has one defect for about 100 O, and a uniform background cancels any charge. Its O are matched to the perfect film's by the least movement, which also names any vacant site, and a distance from the defect is from the nearest of that site and its H. r²SCAN and LAK are meta-GGAs, and HSE06 is a screened hybrid. A shift is a core electron's binding energy, as XPS sees it, less its element's mean in the perfect cell. An initial-state shift has no hole, and is that of the depth of r²SCAN's 1s level, for the metals too. A shift with the hole comes from the cost in total energy of taking an electron from one atom's O 1s, In 3d, Ga 2p or Zn 2p shell and out of the cell, while the valence electrons relax, without spin, and the atoms and the other core electrons are held. That cost less the 1s level's depth is set against its mean over eight O, or two atoms of that metal, drawn at random from the perfect cell, and the difference is added to the initial-state shift. A defect's cell is aligned with the perfect one on the levels of the half of the atoms that lie furthest from the defect. The atoms described are any hydroxyl's O, the nearest metal to any H on metal and, where electrons are trapped, the nearby metal or pair of metals whose spheres gain most s electrons in r²SCAN. Beside an H, those must also match the metals that hold the electrons in our DFT code. If that leaves no O or no metal, the most changed one is added, which is that within 4 Å whose 1s level the defect moves most, up or down. In, Ga and Zn count as bonded to O within 2.65, 2.35 and 2.5 Å, and to H within 2.45, 2.2 and 2.25, and H to O within 1.3.", "film's_making": "The film is modelled by 8 cubic, periodic and stoichiometric cells of 168 atoms, with no surface and no hydrogen of their own. A learned potential cooled each from a melt, at 30 K/ps from 1,900 to 700 K, at no pressure. Most compositions were cooled more slowly, but those like this one then tend to crystallise. r²SCAN relaxed the cells to zero pressure, though a cube keeps a shear stress of about 1 GPa, and aged them: it put a vacancy (neutral, and +2) or a proton at each O, or a hydride beside each metal atom, relaxed, undid that and relaxed again, and kept any form that was over 0.04 eV lower with no O–O or metal–metal bond. A wider search can still find lower ones. A sputtered or ALD film isn't made so, and its structure may differ.", "known_errors": "An initial-state shift can have the wrong sign beside a defect: in our first 450 or so defects, r²SCAN's hole added 0.4 to 1.0 eV at a hydroxyl, and took 0.3 to 1.0 eV from a metal with trapped electrons, 0.2 ± 0.1 from a hydride's metal and 0.1 ± 0.2 from an O beside a vacancy. Beside a charged defect that was alone, with no free carriers, the shifts would be roughly 0.2 eV higher for each positive charge and lower for each negative one, which can be 100% of them, and that isn't added. The few drawn atoms leave the zero of the shifts with a hole unsure by about 0.04 eV, or 8% of a shift of 0.5 eV. In five defects' cells, a cutoff of 600 eV or four k-points moved r²SCAN's shifts by at most 0.01 eV, or 2% of their mean size. Between gases, such shifts were within about 5% of those of PySCF with all electrons, though each metal had only two or three gases. No larger cell was tried, and no second code has repeated a film.", "lab_check": "Against hydroxyls' measured O 1s shifts in eight crystalline hydroxides and oxyhydroxides, r²SCAN's were 14% (0.16 eV) off on average, mostly too small, which passes our bar of 25%. LAK's and HSE06's were 12% off. In amorphous InGaZnO₄, ZnGa₂O₄ and ZnAl₂O₄, seven separations of O 1s from a metal's line, less the same in that metal's own oxide, were 92% (0.23 eV) off in r²SCAN, which misses that bar, though the sources themselves scatter by 0.1 to 0.3 eV. The shifts of metal–metal bonds in GaSe and InSe had the right sign and were 33% too small, but are too few for a test. No shift at a vacancy or a hydride was checked.", "series": "XPS shifts: pairs of H in oxygen vacancies in amorphous In–Zn oxide (In:Zn = 2:1)", "cell": {"name": "cell 2, site 93", "atoms_with_no_defect": "In48 Zn24 O96", "side_Å": 13.0, "film's_density_g/cm³": 6.48}, "charge": "0", "hydrogen_is": "two H on metals", "metals_about_the_vacant_site_in_the_perfect_film": "In4", "atoms_within_4_Å_of_the_defect_or_described_below,_by_their_numbers_in_this_cell,_xyz_in_Å": "the vacant site: 0.27 0.04 -0.07; H 167: 0.00 0.00 0.00; H 168: -1.69 -2.79 -0.88; In 45: 0.10 -2.89 -0.67; In 2: -1.28 -0.44 1.21; In 30: -2.31 -1.61 -2.40; In 0: 0.08 1.52 -1.70; O 86: -3.17 -0.94 -0.48; O 153: 0.52 2.45 0.11; O 133: -3.15 -3.69 -2.67; O 158: -0.22 -1.83 -2.76; O 130: -0.41 -2.37 1.38; O 74: -0.72 -5.15 -0.24; In 47: 2.12 1.47 1.20; O 129: -1.71 0.55 -1.98; In 9: -1.92 -5.32 -1.98; O 145: 1.74 0.72 -2.62; O 135: -0.05 0.18 3.07; O 164: 2.64 -0.60 1.79; In 41: -4.43 -2.24 0.41; O 90: 2.10 -2.41 -0.54; O 154: -2.54 1.27 1.29; O 81: -3.58 -3.77 1.41; O 144: 0.86 -4.22 -2.18; In 26: 1.11 -1.86 2.78; In 13: -1.36 3.14 1.12; O 138: 3.56 1.52 -0.24; In 12: -3.41 1.17 -0.76; O 94: -3.69 -5.92 -0.76; Zn 60: 0.71 -0.42 -3.80; Zn 51: -4.76 -4.72 -2.01; In 4: -2.17 -3.37 2.89; O 115: -2.34 3.00 -0.73; O 155: -1.07 -5.10 -3.95; In 31: 0.35 -3.39 -4.19; In 39: 3.72 0.34 -1.94; O 107: -2.65 -1.21 2.74", "about_this_form": ["This form is a minimum in r²SCAN, but not in HSE06. Relaxing it in HSE06 in our DFT code led to another structure, with a move of 0.8 Å. All values here, HSE06's included, are at r²SCAN's structure."], "atoms": [{"line": "O 1s of atom 158", "is": "the most changed O within 4 Å", "neighbours_(and_how_many_O_each_metal_has)": "Zn at 1.99 Å (4 O), In at 2.13 Å (5 O), In at 2.19 Å (7 O), In at 2.37 Å (5 O)", "from_the_defect_Å": 2.57, "in_the_perfect_film": "Zn at 2.10 Å (4 O), In at 2.12 Å (5 O), In at 2.13 Å (5 O), In at 2.23 Å (6 O)", "moved_from_there_Å": 0.17, "initial-state_shift_in_r²SCAN_eV": -0.58, "of_which_the_change_from_the_perfect_film_eV": -0.67, "shift_with_the_hole_eV": {"r²SCAN": -0.63, "LAK": -0.66, "HSE06": -0.68}}, {"line": "In 3d of atom 2", "is": "the nearest metal to an H on metal", "neighbours": "O at 2.12, 2.13, 2.19, 2.31 and 2.59 Å; H at 1.82 Å; nearest metal In at 3.19 Å", "from_the_defect_Å": 1.82, "in_the_perfect_film": "O at 2.11, 2.12, 2.13, 2.18, 2.30 and 2.44 Å; nearest metal In at 3.14 Å", "moved_from_there_Å": 0.11, "initial-state_shift_in_r²SCAN_eV": 0.33, "of_which_the_change_from_the_perfect_film_eV": 0.28, "shift_with_the_hole_eV": {"r²SCAN": 0.14, "LAK": 0.15, "HSE06": 0.12}}, {"line": "In 3d of atom 45", "is": "the nearest metal to an H on metal", "neighbours": "O at 2.06, 2.15, 2.17, 2.37 and 2.44 Å; H at 1.81 Å; nearest metal Zn at 3.13 Å", "from_the_defect_Å": 1.81, "in_the_perfect_film": "O at 2.04, 2.08, 2.13, 2.17 and 2.24 Å; nearest metal In at 3.14 Å", "moved_from_there_Å": 0.99, "initial-state_shift_in_r²SCAN_eV": -0.22, "of_which_the_change_from_the_perfect_film_eV": 0.04, "shift_with_the_hole_eV": {"r²SCAN": -0.42, "LAK": -0.46, "HSE06": -0.45}}], "other_atoms_within_4_Å": {"columns": "the atom (and its neighbours), its distance from the defect in Å, its initial-state shift in r²SCAN, and the change in that from the perfect film, in eV", "rows": ["In 30 (5 O and 1 H, was 5 O) 2.02 0.02 -0.26", "In 0 (4 O and 1 H, was 5 O) 2.22 0.19 0.43", "O 86 (In4) 2.40 0.27 -0.39", "O 153 (In4) 2.44 0.80 0.56", "O 133 (In2Zn2) 2.48 0.03 -0.30", "O 130 (In4, was In3) 2.63 -0.06 0.13", "O 74 (In2Zn2, was InZn2) 2.63 -0.11 0.46", "In 47 (5 O) 2.66 0.34 0.39", "O 129 (In4) 2.68 -0.37 0.11", "In 9 (5 O) 2.77 0.06 0.16", "O 145 (In2Zn) 3.02 -0.16 0.31", "O 135 (In4) 3.07 0.06 -0.01", "O 164 (In4) 3.08 0.20 0.20", "In 41 (4 O) 3.08 0.30 -0.09", "O 90 (In3, was In4) 3.09 -0.78 -0.12", "O 154 (In4) 3.12 0.44 -0.02", "O 81 (In3) 3.13 -0.11 0.03", "O 144 (In3Zn) 3.20 -0.52 -0.36", "In 26 (6 O) 3.52 0.05 0.04", "In 13 (5 O) 3.60 0.25 0.13", "O 138 (In2Zn) 3.61 -0.44 0.26", "In 12 (6 O) 3.68 -0.05 -0.09", "O 94 (In3Zn) 3.71 -0.04 0.05", "Zn 60 (4 O) 3.79 -0.43 -0.23", "Zn 51 (4 O) 3.80 0.22 -0.12", "In 4 (6 O) 3.85 0.25 0.06", "O 115 (In3) 3.87 -0.34 0.13", "O 155 (In3Zn) 3.90 -0.29 -0.32", "In 31 (7 O, was 6 O) 3.93 -0.35 -0.32", "In 39 (5 O, was 6 O) 3.93 -0.14 0.26", "O 107 (In4) 4.00 0.28 -0.10"]}, "initial-state_shifts_in_r²SCAN_of_the_cell's_95_O": {"mean_change_from_the_perfect_film_of_the_19_within_4_Å_eV": 0.0, "greatest_eV": {"here": 0.8, "at_the_same_sites_in_the_perfect_film": 0.72}, "number_over_+0.8_eV": {"here": 0, "at_the_same_sites_in_the_perfect_film": 0}}, "mean_seconds_for_one_hole_on_16_vCPUs,_with_the_last_two_starting_from_r²SCAN's_orbitals": {"the start in PBEsol": 233, "r²SCAN": 436, "LAK": 539, "HSE06": 2289}, "run_times": ["r²SCAN ground state, with core levels and field gradients, in VASP, 2 runs (168 to 169 atoms): 671 to 731 s each on 16 vCPUs (AMD EPYC, Intel Xeon).", "single points with a core hole in r²SCAN, then LAK, then HSE06, in VASP, 3 runs (169 atoms): 3,153 to 3,984 s each on 16 vCPUs (AMD EPYC, Intel Xeon).", "LAK ground state, with core levels and field gradients, in VASP (169 atoms): 797 s on 16 vCPUs (AMD EPYC).", "HSE06 ground state, with core levels and field gradients, in VASP (169 atoms): 1,938 s on 16 vCPUs (AMD EPYC)."]}